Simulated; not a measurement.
{"formula": "Ca2PaN3", "space_group": "Immm", "property": "electric field gradients and quadrupole couplings", "method": {"name": "r²SCAN", "program": "dft", "known_error": "In our tests on 74 crystals, 83 quadrupole couplings of various elements lay typically 10% from the measured ones, and within 25% four times in five, though small ones can be far off."}, "notes": ["The gradients are for atoms at rest. Vzz is the tensor's principal value of largest size. A coupling is the size of eQVzz/h, for the isotope's tabulated quadrupole moment Q (Stone, IAEA, INDC(NDS)-0833, 2021). A site's number counts its element's sites in the structure's order. The gradients are calculated with harder PAW data than usual, which can change the gradients at elements other than Pa by about a tenth.", "Spin–orbit coupling is left out, which can move the gradients at and beside Pa. In our tests it moved some heavy elements' by next to nothing, and Bi's in Bi₂Se₃ by over half.", "The remaining notes are on the crystal's structure and ground state.", "Few compounds of Pa have been made, so a missing competing phase is likelier than usual.", "The gap in r²SCAN is typically 20 to 30% too narrow, by our tests.", "With spin–orbit coupling a gap in r²SCAN is usually too narrow, so it needn't be nearer the real one than the gap without."], "values": {"sites": {"Ca": {"Vzz_1e21_V_per_m2": -2.24, "asymmetry": 0.41, "isotope": "43Ca", "quadrupole_coupling_size_MHz": 2.21, "highest_NQR_line_MHz": 0.465}, "Pa": {"Vzz_1e21_V_per_m2": -44.5, "asymmetry": 0.38, "Vzz_axis": "along a"}, "N1": {"Vzz_1e21_V_per_m2": 1.65, "asymmetry": 0.66, "isotope": "14N", "quadrupole_coupling_size_MHz": 0.817, "highest_NQR_line_MHz": 0.748}, "N2": {"Vzz_1e21_V_per_m2": -0.82, "asymmetry": 0.26, "isotope": "14N", "quadrupole_coupling_size_MHz": 0.404, "highest_NQR_line_MHz": 0.33}}}, "structure": {"cell": {"a": 3.553, "b": 4.854, "c": 10.566}, "sites": [["Ca", "4i", 0, 0, 0.3335], ["Pa", "2a", 0, 0, 0], ["N", "2d", 0.5, 0, 0.5], ["N", "4j", 0.5, 0, 0.1396]], "relaxed_in": "r²SCAN", "starting_structure": "a calculated one from the Open Quantum Materials Database"}, "ground_state": {"method": "r²SCAN", "program": "dft", "energy_above_hull_meV_per_atom": 20, "magnetic_order": "none"}, "notes_on_the_results": {"notes": ["The remaining notes are on the crystal's structure and ground state.", "The crystal lies 20 meV per atom above another structure of this formula, one built by analogy with a form of Sr₂PaN₃, in space group Fddd."]}, "run_times": {"this_property": ["r²SCAN single point with electric field gradients (6 atoms, 432 k-points, 800 eV cutoff): 42 s on 4 vCPUs (Intel Xeon)."]}}